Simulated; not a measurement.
{"formula": "TeSeBr", "space_group": "Cmcm", "property": "Bader charges", "method": {"name": "r²SCAN+rVV10, with Bader's analysis of the density", "program": "our DFT code", "known_error": "In our tests on over 100 crystals, our DFT code's and VASP's mean charges of an element differed by 0.01 e in the median, and by about 0.3 e at most, in perchlorates, where our DFT code's match a calculation with all the electrons."}, "notes": ["A Bader charge is not an oxidation state: in a salt it's usually smaller, and in an alloy it also counts how the atoms share the space.", "Our own script averages the atoms' charges, and gives any maximum of the density on a bond between two like atoms of a non-metal or metalloid to those atoms.", "Electrons between the atoms, as in an electride, count as an atom's unless the density has a maximum there.", "The values leave out spin–orbit coupling."], "caution": "The crystal's structure or ground state is in some doubt; see the notes after the results.", "structure": {"cell": {"a": 3.844, "b": 14.682, "c": 6.594}, "sites": [["Te", "4c", 0, 0.1897, 0.25], ["Se", "4c", 0, 0.8165, 0.25], ["Br", "4c", 0, 0.5459, 0.25]], "relaxed_in": "r²SCAN+rVV10", "starting_structure": "a calculated one from the Alexandria database"}, "values": {"mean_charges_e": {"Te": 0.78, "Se": -0.35, "Br": -0.43}, "mean_basin_volumes_Å3": {"Te": 25.9, "Se": 31.2, "Br": 36.0}}, "ground_state": {"method": "r²SCAN+rVV10", "program": "our DFT code", "energy_above_hull_meV_per_atom": 53, "magnetic_order": "none"}, "notes_on_the_results": {"notes": ["The remaining notes are on the crystal's structure and ground state.", "The crystal's relaxation moved far from the starting structure.", "Another structure of this formula, one from Alexandria in space group P-1, lies 30 meV per atom below the crystal."]}, "run_times": {"this_property": ["Our DFT code, r²SCAN+rVV10 single point with Bader charges (6 atoms, 480 k-points): 19 s on 4 vCPUs (Intel Xeon)."]}}